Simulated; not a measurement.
{"reaction": "Ba(MeCp)2 → Ba(MeCp) + MeCp", "what": "Loss of MeCp from bis(methylcyclopentadienyl)barium as a radical, in the gas", "ligands": {"MeCp": "methylcyclopentadienyl"}, "about": "Each species is calculated as one uncharged molecule in vacuum, in its lowest form found, whatever its form in a real solid, liquid or vapour. Molecules are chosen to fill series, and some have never been made.", "series": ["Loss of MeCp from M(MeCp)2 as a radical, in the gas", "Loss of X from BaX2 as a radical, in the gas"], "method": {"program": "The DFT code, in Gaussian basis sets, with all electrons and scalar relativity (X2C).", "structures": "Shapes, conformers and spins were searched with the learned potential OrbMol-v2. The lowest few of each spin were then relaxed in PBE0-D3(BJ), which also gave the harmonic vibrations. That used x2c-TZVPPall on C and H, and the energies' basis on other atoms.", "energies": "Single points on those structures, each with a search for lower electronic states, in x2c-TZVPPall (quadruple zeta from K on) with added diffuse functions, and with no counterpoise correction. Open shells are unrestricted, and so is a singlet where that lowers it. Each species has the spin that is lowest in ωB97M-V, which is the main method. ωB97M(2) is a double hybrid.", "CCSD(T)": "On restricted Hartree–Fock orbitals, in x2c-TZVPPall, plus MP2's change on going to x2c-QZVPPall with added diffuse functions. Hf to Hg instead have cc-pwCVTZ-PP and cc-pwCVQZ-PP, with core potentials. The valence is correlated, with any shells just under it, and the rest is frozen. It isn't extrapolated to a complete basis.", "thermal_terms": "An ideal gas at 1 bar, of rigid rotors with PBE0-D3(BJ)'s unscaled harmonic vibrations. The entropy of modes under about 100 cm⁻¹ is damped by Grimme's formula. Only one conformer counts, so entropies and free energies of floppy molecules are rough. All the methods share these terms, and the spin–orbit shift.", "charges_and_bond_orders": "Intrinsic charges and spin populations come from the DFT code's own form of intrinsic atomic orbitals, and bond orders are Wiberg–Mayer indices in similar orbitals.", "spin_orbit_coupling": "Its shift is that of self-consistent two-component PBE0, in a triple-zeta basis with spin–orbit core potentials on heavy atoms. A light degenerate radical has its first-order lowering instead, and a free F, Cl or Br atom has its hydride's shift plus that lowering (an atom's from the DFT code's built-in PBE atom)."}, "check_against_measurements": "This reaction counts as unchecked, as the check had too few cases like it. On 36 measured main-group bond enthalpies (nearly all to H, halogens or alkyls, and none of them to Ga or In), ωB97M-V is off by a mean of 10 kJ/mol (3.1%), and passes the marks that were set beforehand.", "check_of_the_search": "Of 139 random reactions that were searched again, with 2.5 times the effort and other random starts, 0 of 263 species and 2 of 32 saddles came out over 4 kJ/mol lower. The largest fall in a barrier was 41 kJ/mol (13%). The reaction enthalpies moved by a mean of 0.1 kJ/mol (0.04%). That leaves out 1 whose repeat hadn't ended.", "products_less_reactants": {"enthalpy_at_298_K_kJ_per_mol": {"ωB97M-V": 369.6, "PBE0-D3(BJ)": 349.8, "r²SCAN-D4": 344.5, "ωB97M(2)": 360.5, "CCSD(T)": 358.3}, "agreement": "The 5 values agree on its sign. They span 25 kJ/mol, or 7% of ωB97M-V's.", "its_parts_kJ_per_mol": {"ωB97M-V electronic energy": 377.8, "spin–orbit shift": 0.2, "PBE0-D3(BJ) zero-point energy": -7.9, "heating to 298 K": -0.5}, "PBE0-D3(BJ)_entropy_at_298_K_J_per_mol_K": 187, "ωB97M-V_Gibbs_energy_at_1_bar_kJ_per_mol": {"298 K": 314, "500 K": 273, "700 K": 233}, "D3(BJ)_dispersion's_part_of_PBE0's_value_kJ_per_mol": 14.9}, "the_broken_bond_in_PBE0-D3(BJ)": {"ligand": "MeCp", "binds": "by 5 of its 5 possible donor atoms", "distances_Å": {"Ba–C": [2.901, 2.918, 2.929, 2.935, 2.95]}, "sum_of_those_bonds'_orders": 0.37, "ligand's_intrinsic_charge_e": -0.96, "ligand's_Bader_charge_e": -0.73, "electronic_energy_to_part_the_unrelaxed_fragments_kJ_per_mol": 377, "their_relaxation_afterwards_kJ_per_mol": {"the rest": -1, "the ligand": -20}}, "ceilings_on_the_rate": {"method": "A rough ceiling, as no path was searched: the equilibrium constant, times the rate at which the two products would rejoin if every collision of hard spheres 5 Å across did so, and at most kT/h. A barrier to rejoining, a change of spin or the need to line up makes the real rate lower, perhaps by powers of ten. It's the forward rate alone, in the high-pressure limit, so a small molecule at a reactor's pressure can be far slower, and a surface far faster. The rates aren't checked against measurements, and an error of 10 kJ/mol changes one 8-fold at 300 °C. The methods share their entropies, whose error can be tenfold too, and isn't in the spread.", "200 °C": {"log10_of_the_rate_per_s": {"ωB97M-V": -21.1, "PBE0-D3(BJ)": -18.9, "r²SCAN-D4": -18.3, "ωB97M(2)": -20.1, "CCSD(T)": -19.8}, "spread_across_methods_in_powers_of_ten": 2.8, "in_ωB97M-V": {"set_by": "the products' parting", "ΔH_kJ_per_mol": 368, "log10_of_the_prefactor_of_exp(−ΔH/RT)_per_s": 19.5}}, "300 °C": {"log10_of_the_rate_per_s": {"ωB97M-V": -13.9, "PBE0-D3(BJ)": -12.1, "r²SCAN-D4": -11.6, "ωB97M(2)": -13.1, "CCSD(T)": -12.9}, "spread_across_methods_in_powers_of_ten": 2.3, "in_ωB97M-V": {"set_by": "the products' parting", "ΔH_kJ_per_mol": 367, "log10_of_the_prefactor_of_exp(−ΔH/RT)_per_s": 19.5}}, "400 °C": {"log10_of_the_rate_per_s": {"ωB97M-V": -8.9, "PBE0-D3(BJ)": -7.4, "r²SCAN-D4": -6.9, "ωB97M(2)": -8.2, "CCSD(T)": -8.0}, "spread_across_methods_in_powers_of_ten": 1.9, "in_ωB97M-V": {"set_by": "the products' parting", "ΔH_kJ_per_mol": 365, "log10_of_the_prefactor_of_exp(−ΔH/RT)_per_s": 19.4}}}, "species": [{"species": "Ba(MeCp)2", "name": "bis(methylcyclopentadienyl)barium", "formula": "C12H14Ba", "spin": "singlet", "starts_relaxed": {"by the learned potential": 32, "by DFT, until clearly higher": 5}, "in_PBE0-D3(BJ)": {"bonds_to_the_centre": [{"ligand": "MeCp", "count": 2, "binds": "by 5 of its 5 possible donor atoms", "distances_Å": {"Ba–C": [2.901, 2.918, 2.929, 2.935, 2.95]}, "sum_of_those_bonds'_orders": 0.37, "ligand's_intrinsic_charge_e": -0.96}], "angles_degrees": {"MeCp–Ba–MeCp": [134]}, "centre's_charge_e": {"intrinsic": 1.93, "Bader": 1.45}, "dipole_moment_D": 4.01, "highest_filled_level_eV": -5.59, "orbital_gap_eV": 4.59, "zero_point_energy_kJ_per_mol": 578.5, "entropy_at_298_K_J_per_mol_K": 502, "strongest_harmonic_infrared_bands_[cm⁻¹,km/mol]": [[228, 60], [758, 208], [762, 40], [828, 79], [3032, 91]], "atoms_Å": "Ba 0.000 0.000 0.000; C 2.084 -0.932 -1.790; C 2.029 0.454 -2.048; C 1.587 1.100 -3.321; C 2.559 1.110 -0.916; C 2.946 0.135 0.028; C 2.653 -1.129 -0.514; H 1.776 -1.709 -2.477; H 1.206 2.111 -3.153; H 0.801 0.525 -3.815; H 2.416 1.187 -4.031; H 2.692 2.180 -0.819; H 3.424 0.326 0.980; H 2.861 -2.085 -0.052; C -1.942 -0.641 -2.051; C -2.339 0.647 -1.636; C -2.282 1.899 -2.452; C -2.879 0.519 -0.339; C -2.824 -0.839 0.039; C -2.243 -1.558 -1.021; H -1.511 -0.886 -3.013; H -1.413 1.916 -3.114; H -2.242 2.791 -1.822; H -3.167 2.000 -3.088; H -3.312 1.324 0.241; H -3.201 -1.259 0.963; H -2.086 -2.627 -1.058"}}, {"species": "Ba(MeCp)", "name": "(methylcyclopentadienyl)barium", "formula": "C6H7Ba", "spin": "doublet", "⟨S²⟩_in_ωB97M-V": 0.75, "starts_relaxed": {"by the learned potential": 24, "by DFT, until clearly higher": 1}, "in_PBE0-D3(BJ)": {"bonds_to_the_centre": [{"ligand": "MeCp", "count": 1, "binds": "by 5 of its 5 possible donor atoms", "distances_Å": {"Ba–C": [2.878, 2.879, 2.881, 2.882, 2.892]}, "sum_of_those_bonds'_orders": 0.44, "ligand's_intrinsic_charge_e": -0.98}], "centre's_charge_e": {"intrinsic": 0.98, "Bader": 0.72}, "centre's_intrinsic_spin_population": 0.98, "dipole_moment_D": 1.07, "highest_filled_level_eV": -3.14, "orbital_gap_eV": 1.74, "zero_point_energy_kJ_per_mol": 289.6, "entropy_at_298_K_J_per_mol_K": 369, "strongest_harmonic_infrared_bands_[cm⁻¹,km/mol]": [[775, 168], [838, 38], [1475, 23], [3033, 32], [3090, 28]], "atoms_Å": "Ba 0.000 0.000 0.000; C 2.541 1.186 0.649; C 2.094 1.943 -0.454; C 2.723 1.989 -1.809; C 0.990 2.704 -0.018; C 0.766 2.429 1.348; C 1.727 1.490 1.761; H 3.392 0.518 0.647; H 1.988 2.192 -2.592; H 3.224 1.050 -2.055; H 3.477 2.780 -1.866; H 0.436 3.410 -0.623; H 0.006 2.879 1.971; H 1.837 1.087 2.758"}}, {"species": "MeCp", "name": "methylcyclopentadienyl radical", "formula": "C6H7", "smiles": "CC1=CC=C[CH]1", "spin": "doublet", "⟨S²⟩_in_ωB97M-V": 0.765}], "run_times": ["search over shapes, conformers and spins, with the learned potential OrbMol-v2, 3 runs (13 to 27 atoms): 31 to 223 s each on 4 vCPUs (AMD EPYC).", "PBE0-D3(BJ) relaxations and vibrations, in the DFT code (27 atoms): 1,147 s on 16 vCPUs (Intel Xeon).", "single points in four functionals, with PBE0's charges and bond orders, in the DFT code (27 atoms): 255 s on 16 vCPUs (AMD EPYC).", "PBE0-D3(BJ) relaxations and vibrations, in the DFT code (14 atoms): 336 s on 8 vCPUs (AMD EPYC).", "single points in four functionals, with PBE0's charges and bond orders, in the DFT code (14 atoms): 444 s on 8 vCPUs (AMD EPYC).", "PBE0-D3(BJ) relaxations and vibrations, in the DFT code (13 atoms): 57 s on 4 vCPUs (AMD EPYC).", "single points in four functionals, with PBE0's charges and bond orders, in the DFT code (13 atoms): 67 s on 4 vCPUs (AMD EPYC).", "PBE0 single points without and with spin–orbit coupling, in the DFT code (27 atoms): 40 s on 8 vCPUs (AMD EPYC).", "CCSD(T) in a triple-zeta basis, and MP2 in a quadruple-zeta one, in the DFT code (27 atoms): 59 s on one H200.", "PBE0 single points without and with spin–orbit coupling, in the DFT code, 2 runs (13 to 14 atoms): 19 to 149 s each on 4 vCPUs (AMD EPYC).", "CCSD(T) in a triple-zeta basis, and MP2 in a quadruple-zeta one, in the DFT code, in which at least one calculation stopped for want of memory (14 atoms): 370 s on 16 vCPUs (AMD EPYC).", "CCSD(T) in a triple-zeta basis, and MP2 in a quadruple-zeta one, in the DFT code (14 atoms): 808 s on 32 vCPUs (AMD EPYC).", "CCSD(T) in a triple-zeta basis, and MP2 in a quadruple-zeta one, in the DFT code (13 atoms): 118 s on 16 vCPUs (AMD EPYC).", "PBE0-D3(BJ) single points of the two unrelaxed fragments, in the DFT code (14 atoms): 22 s on 8 vCPUs (AMD EPYC)."]}